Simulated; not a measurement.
{"formula": "LiAsI4", "space_group": "C2/c", "property": "Bader charges", "method": {"name": "r²SCAN+rVV10, with Bader's analysis of the density", "program": "our DFT code", "known_error": "In our tests on over 100 crystals, our DFT code's and VASP's mean charges of an element differed by 0.01 e in the median, and by about 0.3 e at most, in perchlorates, where our DFT code's match a calculation with all the electrons."}, "notes": ["Sites are numbered by element in the order of the structure's list, and are given only where an element's atoms differ by 0.05 e or more.", "A Bader charge is not an oxidation state: in a salt it's usually smaller, and in an alloy it also counts how the atoms share the space.", "Our own script averages the atoms' charges, and gives any maximum of the density on a bond between two like atoms of a non-metal or metalloid to those atoms.", "The values leave out spin–orbit coupling.", "The remaining notes are on the crystal's structure and ground state.", "The gap of a halide in r²SCAN+rVV10 is typically 25 to 35% too narrow, by our tests.", "With spin–orbit coupling a gap in r²SCAN+rVV10 is usually too narrow, so it needn't be nearer the real one than the gap without."], "structure": {"cell": {"a": 8.216, "b": 16.706, "c": 7.213, "beta": 124.15}, "sites": [["Li", "4e", 0, 0.0692, 0.25], ["As", "4e", 0, 0.5797, 0.25], ["I", "8f", 0.237, 0.3132, 0.7398], ["I", "8f", 0.2479, 0.4401, 0.2322]], "relaxed_in": "r²SCAN+rVV10", "starting_structure": "a calculated one from the Alexandria database"}, "values": {"mean_charges_e": {"Li": 0.9, "As": 0.65, "I": -0.39}, "charges_of_unlike_sites_e": {"I1": -0.33, "I2": -0.45}, "mean_basin_volumes_Å3": {"Li": 4.2, "As": 18.8, "I": 45.4}}, "ground_state": {"method": "r²SCAN+rVV10", "program": "our DFT code", "energy_above_hull_meV_per_atom": 26, "magnetic_order": "none"}, "run_times": {"this_property": ["Our DFT code, r²SCAN+rVV10 single point with Bader charges (12 atoms, 5×5×5 k-mesh): 17 s on 16 vCPUs (Intel Xeon)."]}}